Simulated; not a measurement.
{"formula": "RbNdMo2O8", "space_group": "Pbcn", "property": "electric field gradients and quadrupole couplings", "method": {"name": "r²SCAN", "program": "our DFT code", "known_error": "In our tests on 74 crystals, 83 quadrupole couplings of various elements lay typically 10% from the measured ones, and within 25% four times in five, though small ones can be far off."}, "notes": ["The gradients are for atoms at rest. Vzz is the tensor's principal value of largest size. A coupling is the size of eQVzz/h, for the isotope's tabulated quadrupole moment Q (Stone, IAEA, INDC(NDS)-0833, 2021). A site's number counts its element's sites in the structure's order.", "Any hyperfine field from the 4f moments of Nd is left out.", "The remaining notes are on the crystal's structure and ground state.", "Nd is calculated as trivalent, with its 4f electrons held in the core, so their moment and levels are left out. Its PAW file is pslibrary's, regenerated with an added f projector that was set by agreement with VASP.", "The gap in r²SCAN is usually too narrow, but the 4f levels that are left out, above all Pr's and Tb's, can really lie inside a wide gap, and make the real one narrower still."], "caution": "Some of these results are doubtful; see the notes after them.", "values": {"sites": {"Rb": {"Vzz_1e21_V_per_m2": 3.12, "asymmetry": 0.81, "Vzz_axis": "at 62° to its shortest bond (to O)", "isotope": "87Rb", "quadrupole_coupling_size_MHz": 10.1, "highest_NQR_line_MHz": 5.57}, "Nd": {"Vzz_1e21_V_per_m2": null}, "Mo": {"Vzz_1e21_V_per_m2": -8.22, "asymmetry": 0.31, "isotope": "95Mo", "quadrupole_coupling_size_MHz": 4.37, "highest_NQR_line_MHz": 1.29}, "O1": {"Vzz_1e21_V_per_m2": 0.83, "asymmetry": 0.64, "isotope": "17O", "quadrupole_coupling_size_MHz": 0.515, "highest_NQR_line_MHz": 0.145}, "O2": {"Vzz_1e21_V_per_m2": 2.85, "asymmetry": 0.56, "isotope": "17O", "quadrupole_coupling_size_MHz": 1.76, "highest_NQR_line_MHz": 0.501}, "O3": {"Vzz_1e21_V_per_m2": 2.4, "asymmetry": 0.75, "isotope": "17O", "quadrupole_coupling_size_MHz": 1.49, "highest_NQR_line_MHz": 0.41}, "O4": {"Vzz_1e21_V_per_m2": 3.06, "asymmetry": 0.73, "isotope": "17O", "quadrupole_coupling_size_MHz": 1.9, "highest_NQR_line_MHz": 0.524}}}, "structure": {"cell": {"a": 5.184, "b": 19.056, "c": 8.261}, "sites": [["Rb", "4c", 0, 0.2299, 0.25], ["Nd", "4c", 0, 0.9933, 0.25], ["Mo", "8d", 0.0197, 0.3995, 0.5158], ["O", "8d", 0.1034, 0.3156, 0.9748], ["O", "8d", 0.2348, 0.4091, 0.683], ["O", "8d", 0.2205, 0.4015, 0.3431], ["O", "8d", 0.2452, 0.4629, 0.0011]], "relaxed_in": "r²SCAN", "starting_structure": "a measured one from the Crystallography Open Database"}, "ground_state": {"method": "r²SCAN", "program": "our DFT code", "energy_above_hull_meV_per_atom": 0, "magnetic_order_without_4f_moments": "none"}, "notes_on_the_results": {"notes": ["In 10²¹ V/m², Vzz comes out as −8.76 (asymmetry 0.56) at Nd. That isn't given as a value, since the 4f electrons are frozen as a round shell, which leaves out their own gradient.", "Where the asymmetry is near 1, Vzz's sign and axis say little."]}, "run_times": {"this_property": ["Our DFT code, r²SCAN single point with electric field gradients (48 atoms, 48 k-points): 31 s on 16 vCPUs (AMD EPYC)."]}}